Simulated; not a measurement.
{"formula": "Hg2SnSe4", "space_group": "I-4", "property": "surface energy and band edges", "of": {"face": "(1 1 0)", "terminations": ["half a plane of Hg, with Se at 0.08 Å beneath it as cut", "half a plane of Hg, with Se at 0.08 Å beneath it as cut"]}, "method": {"name": "r²SCAN+rVV10 on a slab", "program": "dft"}, "notes": ["The cut leaves half of one plane on each side, and a face that ends in a whole plane can have very different values.", "The cut breaks 8.4 Hg–Se (2.68 Å) bonds per nm², for the two new faces together.", "The slab's two sides end in the same planes, but their atoms may lie differently, so its energy and stress are their means, and any pair of numbers has one for each.", "The slab is bare and stoichiometric. A learned potential (PET-OMat) chose its cut and starting positions, from which r²SCAN+rVV10 relaxed it, with its middle held.", "The values leave out spin–orbit coupling.", "The remaining notes are on the crystal's structure and ground state.", "Without spin–orbit coupling, a narrow gap in r²SCAN+rVV10 of a compound of Sb, Te, Hg or Tl can be too wide as well as too narrow.", "With spin–orbit coupling a gap in r²SCAN+rVV10 is usually too narrow, so it needn't be nearer the real one than the gap without."], "caution": "Some of these results are doubtful; see the notes after them.", "values": {"mean_surface_energy_J_per_m2": null, "ionisation_energy_eV": null, "electron_affinity_eV": null}, "structure": {"cell": {"a": 5.821, "c": 11.62}, "sites": [["Hg", "2a", 0, 0, 0], ["Hg", "2c", 0, 0.5, 0.25], ["Sn", "2b", 0, 0, 0.5], ["Se", "8g", 0.2069, 0.2734, 0.637]], "relaxed_in": "r²SCAN+rVV10", "starting_structure": "a measured one from the Crystallography Open Database", "slab": {"atoms": 56, "thickness_A": 16.5, "surface_cell": {"a": 7.12, "b": 13.65, "gamma": 100.1}}}, "ground_state": {"method": "r²SCAN+rVV10", "program": "dft", "energy_above_hull_meV_per_atom": 12, "magnetic_order": "none"}, "notes_on_the_results": {"notes": ["More than 3.5 Å below the face, neighbouring atoms move 0.5 Å against each other as the slab relaxes, so it may no longer be a piece of this crystal. So its figures are unreliable, and none is given as a value."], "on_the_method": {"known_error": "None applies, since it gives no value."}}, "run_times": {"this_property": ["The learned potential PET-OMat, first guess at the structure, which DFT may not use (7 atoms): 11 s on 4 vCPUs (AMD EPYC).", "The learned potential PET-OMat, screening and relaxations of candidate slabs, 5 runs (at most 128 atoms): from 60 s (1 face) to 8.6 min (14 faces) on 16 vCPUs (AMD EPYC), summing to 15 min.", "r²SCAN+rVV10 single point, 32 runs: from 21 s (14 atoms, 90 k-points) to 6.3 min (84 atoms, 32 k-points, cell with vacuum) on 16 vCPUs (AMD EPYC), summing to 64 min.", "r²SCAN+rVV10 single point, 3 runs (7 atoms): from 22 s (165 k-points) to 33 s (176 k-points) on 4 vCPUs (AMD EPYC), summing to 82 s.", "r²SCAN+rVV10 relaxation in a fixed cell, 5 runs (8 k-points, cell with vacuum): from 73 s (42 atoms, 6 steps) to 6.0 min (56 atoms, 15 steps) on 16 vCPUs (AMD EPYC), summing to 18 min.", "r²SCAN+rVV10 single point with band energies, 2 runs (cell with vacuum): 3.2 min (56 atoms, 15 k-points, bands at 22 k-points) and 6.1 min (84 atoms, 12 k-points, bands at 17 k-points) on 16 vCPUs (AMD EPYC).", "r²SCAN+rVV10 single point with band energies, 2 runs (7 atoms, bands at 1 k-point): 10 s (75 k-points) and 11 s (5×5×5 k-mesh) on 4 vCPUs (AMD EPYC).", "HSE06 single point with band energies (7 atoms, 75 k-points, bands at 2 k-points): 21 s on 16 vCPUs (AMD EPYC).", "HSE06 single point, 2 runs (6 k-points, cell with vacuum): 4.3 min (42 atoms) and 12 min (56 atoms) on 16 vCPUs (AMD EPYC).", "Together these used 33 vCPU-hours.", "These runs were for 9 cuts of its faces together."]}}